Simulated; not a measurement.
{"formula": "ZrCoPt2", "space_group": "P4/mmm", "property": "optical response and colour of a metal", "method": {"name": "r²SCAN", "program": "dft", "known_error": "In our tests on 21 metals, its reflectance near 633 nm missed the measured one by 4 percentage points in the median, but by 19 to 28 in copper, TiN and AuAl₂, and in an earlier test by 38 in VN."}, "notes": ["The spectrum is that of independent particles, without local fields or spin–orbit coupling. The free electrons' damping isn't calculated, but taken as 0.1 eV. The transitions between bands are smeared by 0.1 eV, and their lifetimes, which would smooth peaks and dips, are left out.", "A reflectance is a flat surface's at normal incidence, and the colour is that of its mirror reflection in daylight. They and ε are means over polarisations. The film is free-standing and has that mean ε, and the sunlight is AM1.5G. The sphere is far smaller than the wavelength, and a value for a range is a mean over photon energy.", "These are the figures of the magnetic order that is given, and can change much with that order. The plasma energy and colour can be far off if the moments are false.", "The lowest plasmon is taken as the first energy at which ε₁ rises through zero with an ε₂ under 2, or under 5 if that zero is sharp. The strongest peak of energy loss can lie far higher. Over 8 eV ε₁ often grazes zero, so the plasmon can be many eV wide, and another zero could have counted. Its energy hasn't been tested against measurement.", "The remaining notes are on the crystal's structure and ground state.", "r²SCAN puts the magnetic metals Cr, Fe and Co too low in energy beside many of their compounds, so one that has been made can seem unstable, most of all where that element is among its competing phases.", "r²SCAN can give a metal moments that are too large, or that the real one lacks, and can choose the wrong order."], "structure": {"cell": {"a": 3.944, "c": 3.947}, "sites": [["Zr", "1a", 0, 0, 0], ["Co", "1c", 0.5, 0.5, 0], ["Pt", "2e", 0, 0.5, 0.5]], "relaxed_in": "r²SCAN", "starting_structure": "a calculated one from the Alexandria database"}, "values": {"unscreened_plasma_energy_of_free_electrons_eV": 2.94, "least_unscreened_plasma_energy_over_polarisations_eV": 2.55, "polarisation_of_plasmon_and_onset": "across c", "lowest_plasmon_eV": 13.43, "interband_onset_eV": null, "reflectance_percent": {"450 nm": 59, "550 nm": 59, "633 nm": 61, "650 nm": 60}, "permittivity_at_633_nm": {"ε1": 12, "ε2": 41}, "interband_ε2": {"0.5 eV": 26, "0.75 eV": 23, "1 eV": 27, "1.25 eV": 31, "1.5 eV": 31, "2 eV": 40, "3 eV": 24, "5 eV": 8.3}, "colour_CIELAB": {"L*": 82, "a*": 2, "b*": 1, "C*": 2}, "sunlight_absorbed_by_an_opaque_piece_percent": 42, "daylight_through_a_10_nm_film_percent": 12, "width_of_hyperbolic_range_eV": 0.0, "absorption_of_a_small_sphere_in_water_um2_per_um3": {"400 to 700 nm": 8.3, "700 to 1350 nm": 2.5}, "mean_interband_ε2_from_800_to_2500_nm": 27}, "ground_state": {"method": "r²SCAN", "program": "dft", "energy_above_hull_meV_per_atom": 51, "magnetic_order": "antiferromagnetic"}, "notes_on_the_results": {"notes": ["The free electrons' plasma energy is 2.94 eV (3.1 across c and 2.6 along c). The plasmon is given for light polarised across c, where the crystal conducts best. That polarisation's ε₁ first rises through zero at 0.39 eV, but with an ε₂ of 43 that is too damped to count as a plasmon. The lowest zero that is sharp, or has little loss, is the plasmon at 13.43 eV.", "Up to 8 eV, the mean ε₂ of the transitions between bands has a local peak of 41 at 1.9 eV. For light polarised across c, the ε₂ of the transitions between bands is already over 1 at 0.3 eV, the lowest energy that is looked at, so no onset is given. A clear window, in which it stays under 1 just above the plasmon, is looked for only where the plasmon lies under 5 eV.", "At 633 nm, by axis, ε is 20 + 34i across c and −4.5 + 55i along c. Depending on the polarisation, it reflects 57% across c and 70% along c, a contrast of 12 points by the unrounded values.", "The absorption of a small sphere of it in water has no strong, clear peak between 0.5 and 5 eV, but rises to 62 μm² per μm³ by 5 eV. The sphere's plasmon needs ε₁ near −3.5 and a small ε₂.", "From 1.93 eV to 2.58 eV, ε₁ is negative for one polarisation and positive for another, and that is the widest of several such stretches. But to count as hyperbolic it has to be larger in size than ε₂ in both, and no such range is 0.05 eV wide. Within that stretch it comes nearest at 2.08 eV, where ε is 14 + 36i across c and −10 + 37i along c."]}, "run_times": {"this_property": ["r²SCAN single point with independent-particle optics (8 atoms, 810 k-points, 405-point k-mesh for the optics, 144 bands, k·p interpolation between the k-points, spin-polarised): 2.7 min on 4 vCPUs (AMD EPYC)."]}}